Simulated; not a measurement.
{"formula": "AsP5", "space_group": "Cm", "property": "self-trapping of a carrier as a small polaron", "of": {"carrier": "hole"}, "method": {"name": "r²SCAN+rVV10 supercell at one k-point, searched from several distortions in PBEsol, with the carrier's self-interaction avoided by taking its energy from an orbital of the distorted, neutral cell and its forces from a run with a twentieth of it", "program": "VASP 6.6.1, with our DFT code for the permittivities", "known_error": "In 34 cases in oxides and halides, of which only three were free holes, it agreed with measurement on whether a carrier traps itself."}, "notes": ["Only a few of the crystal's bonds and sites were distorted, so a trap elsewhere isn't ruled out."], "caution": "The crystal's structure or ground state is in some doubt; see the notes after the results.", "structure": {"cell": {"a": 10.765, "b": 3.351, "c": 8.118, "beta": 121.87}, "sites": [["As", "2a", 0, 0, 0], ["P", "2a", 0.0369, 0, 0.4886], ["P", "2a", 0.2589, 0, 0.1387], ["P", "2a", 0.4263, 0, 0.7675], ["P", "2a", 0.6025, 0, 0.701], ["P", "2a", 0.7919, 0, 0.3449]], "relaxed_in": "r²SCAN+rVV10", "starting_structure": "a calculated one from the Alexandria database"}, "values": {"trapping_energy_eV": 0.0}, "ground_state": {"method": "r²SCAN+rVV10", "program": "our DFT code", "energy_above_hull_meV_per_atom": 30, "magnetic_order": "none"}, "notes_on_the_results": {"notes": ["The supercell has 48 atoms, and its images lie 10.5 Å apart. In that cell, at one mean-value k-point, away from Γ, VASP relaxed seven starting distortions with PBEsol, in which none bound the hole, and then the likeliest of them with r²SCAN+rVV10. In r²SCAN+rVV10, at that k-point, the undistorted cell's highest filled orbital is 88% on P and 12% on As, counting only what lies within spheres about the atoms.", "No self-trapped hole was found. From the likeliest starting structure it spread too far to count as localised in both functionals, even when the forces that it exerts on the atoms were artificially increased. So the trapping energy is given as 0. A large polaron, wider than the cell, isn't ruled out.", "A starting distortion around a single atom was calculated for P and As. A lower state may have been missed, since the starting structures covered two of the five sites of P.", "The remaining notes are on the crystal's structure and ground state.", "In r²SCAN+rVV10, a gap as narrow as this crystal's is often half the real one, or less."]}, "run_times": {"this_property": ["Our DFT code, r²SCAN single point, 2 runs (6 atoms): 6 s (81 k-points) and 12 s (300 k-points) on 4 vCPUs (AMD EPYC).", "Our DFT code, r²SCAN single point with band energies (6 atoms, 200 k-points, bands at 285 k-points): 12 s on 16 vCPUs (AMD EPYC).", "Our DFT code, r²SCAN single point with band energies (6 atoms, 200 k-points, bands at 16 k-points): 11 s on 4 vCPUs (AMD EPYC).", "Our DFT code, r²SCAN DFPT permittivity and Born charges with their ground state (6 atoms, 81 k-points): 38 s on 16 vCPUs (AMD EPYC).", "Our DFT code, r²SCAN DFPT Γ-point phonons with their ground state (6 atoms, 81 k-points): 2.4 min on 16 vCPUs (AMD EPYC)."]}}